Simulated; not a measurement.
{"formula": "BaTiAs2", "space_group": "Cmcm", "property": "lattice thermal conductivity", "of": {"temperature_K": 300}, "method": {"name": "harmonic phonons by finite displacements in r²SCAN+rVV10", "program": "Our DFT code for the forces and phonopy 4.13 for the interpolation, with our own scripts for the force constants and sums", "known_error": "In our tests of r²SCAN, 11 of 136 crystals with a measured structure had an imaginary mode, and in 7 crystals whose lowest mode was at 20i to 73i cm⁻¹, VASP's lay within 9 cm⁻¹ of it."}, "notes": ["The electrons are smeared by 0.15 eV, which weakens any anomaly that comes from the Fermi surface.", "In a metal an imaginary mode can depend on the functional: in our test on a compound without moments, one of about 70i cm⁻¹ in r²SCAN was a real 75 in PBEsol.", "The k-points can move a metal's low modes far: in our tests a denser mesh raised one by half in one metal, and made a large imaginary one real in another.", "Wavevectors q are in the reciprocal axes of the conventional cell. After ≡ comes the shortest equivalent one."], "caution": "The crystal's structure or ground state is in some doubt; see the notes after the results.", "structure": {"cell": {"a": 4.455, "b": 18.25, "c": 5.128}, "sites": [["Ba", "4c", 0, 0.084, 0.25], ["Ti", "4c", 0, 0.2942, 0.25], ["As", "4c", 0, 0.4246, 0.25], ["As", "4c", 0, 0.729, 0.25]], "relaxed_in": "r²SCAN+rVV10", "starting_structure": "a calculated one from the Open Quantum Materials Database"}, "values": {"conductivity_W_per_m_K": null}, "ground_state": {"method": "r²SCAN+rVV10", "program": "our DFT code", "energy_above_hull_meV_per_atom": 63, "magnetic_order": "none"}, "notes_on_the_results": {"notes": ["No conductivity was calculated, since the Boltzmann equation needs every phonon to be real.", "There are imaginary modes at 1 of the 6 wavevectors that were calculated. The lowest calculated mode is 18i cm⁻¹ at the zone-boundary point q = (1, 0, 0) ≡ (0, 1, 0). It has 49% of its kinetic energy on Ba, 40% on As and 11% on Ti, and moves the atoms mostly along a. So the crystal, as calculated, would probably distort at 0 K, unless zero-point motion prevents it. Heat can make such a structure stable, which harmonic phonons can't show.", "The remaining notes are on the crystal's structure and ground state.", "The ground state's bands, in r²SCAN+rVV10, touch or overlap only slightly, and that functional can close a real gap."]}, "run_times": {"this_property": ["Our DFT code, r²SCAN+rVV10 single point, 40 runs: from 16 s (8 atoms, 512 k-points) to 4.0 min (16 atoms, 640 k-points) on 16 vCPUs, summing to 45 min.", "phonopy, phonon spectrum and thermal properties from given force constants (8 atoms): 1 s on 4 vCPUs (AMD EPYC).", "phonopy, phonon density of states from given force constants (8 atoms): 1 s on 4 vCPUs (AMD EPYC).", "Together these used 12 vCPU-hours."]}}